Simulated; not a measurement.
{"formula": "Rb2PbCr2O8", "space_group": "R-3m", "property": "Seebeck coefficient against doping and temperature", "of": {"carriers": "holes"}, "method": {"name": "Boltzmann equation at a constant relaxation time, on r²SCAN's bands with spin–orbit coupling", "program": "The DFT code and BoltzTraP2 26.3.1", "known_error": "In our only tests with gaps over 1 eV in r²SCAN, on three oxides and TiCoSb, whose gaps reach 2.2 eV, it fell short of all 14 measured coefficients, typically by a third."}, "notes": ["BoltzTraP2 interpolated the bands from 107 k-points that symmetry leaves distinct, and misses further points near the edges by about 1 meV.", "Each mass is that of one parabolic band with as many holes and the same conductivity or Seebeck coefficient.", "The values without an axis are for grains of all orientations side by side.", "While one sign of carrier conducts, the coefficient depends on how the relaxation time changes with energy, and not on its length. The second set of values has scattering in proportion to the density of states, which in doped crystals missed measurements by more, nearly always falling short, and sometimes had the wrong sign.", "Doping only moves the Fermi level in the static crystal's bands, which is crude at 10²¹ per cm³. Phonon drag and polarons are left out, and whether the crystal can be so doped or so heated isn't calculated.", "The remaining notes are on the crystal's structure and ground state.", "In a chromate or an alkali metal's vanadate, the gap in r²SCAN can be too wide, as four were by 15 to 23% in our tests.", "With spin–orbit coupling a gap in r²SCAN is usually too narrow, so it needn't be nearer the real one than the gap without."], "caution": "Some of these results are doubtful; see the notes after them.", "values": {"net_doping_per_cm3": [1e+18, 1e+19, 1e+20, 1e+21], "seebeck_coefficient_microvolt_per_K": {"300 K": [774, 576, 377, 178], "600 K": [809, 611, 412, 210], "900 K": [823, 625, 426, 224]}, "seebeck_coefficient_with_scattering_by_density_of_states_microvolt_per_K": {"300 K": [788, 590, 392, 204], "600 K": [862, 663, 465, 267], "900 K": [872, 674, 475, 273]}, "seebeck_coefficient_by_axis_microvolt_per_K": {"a": {"300 K": [767, 568, 370, 170], "600 K": [802, 604, 405, 203], "900 K": [819, 621, 422, 220]}, "c": {"300 K": [811, 613, 414, 211], "600 K": [834, 635, 436, 233], "900 K": [838, 639, 440, 236]}}, "conductivity_over_relaxation_time_1e18_per_ohm_m_s": {"300 K": [0.0044, 0.044, 0.44, 4.2], "600 K": [0.0037, 0.037, 0.36, 3.5], "900 K": [0.0032, 0.032, 0.32, 3.1]}, "conductivity_over_relaxation_time_by_axis_1e18_per_ohm_m_s": {"a": {"300 K": [0.0055, 0.055, 0.55, 5.1], "600 K": [0.0043, 0.043, 0.43, 4.1], "900 K": [0.0037, 0.037, 0.36, 3.5]}, "c": {"300 K": [0.0022, 0.022, 0.22, 2.3], "600 K": [0.0024, 0.024, 0.24, 2.4], "900 K": [0.0023, 0.023, 0.23, 2.3]}}, "fermi_level_below_the_valence_band_top_eV": {"300 K": [-0.18, -0.13, -0.06, 0.0], "600 K": [-0.4, -0.29, -0.17, -0.04], "900 K": [-0.63, -0.45, -0.27, -0.08]}, "conductivity_mass_in_electron_masses": {"300 K": [6.4, 6.4, 6.4, 6.8], "600 K": [7.7, 7.7, 7.7, 8.1], "900 K": [8.8, 8.8, 8.8, 9.2]}, "seebeck_mass_in_electron_masses": {"300 K": [8.8, 8.8, 8.7, 7.9], "600 K": [5.8, 5.8, 5.7, 5.2], "900 K": [4.3, 4.3, 4.3, 3.9]}, "highest_power_factor_over_relaxation_time_1e10_W_per_m_K2_s": {"300 K": 13, "600 K": 15, "900 K": 15}, "doping_at_that_power_factor_per_cm3": {"300 K": 9e+20, "600 K": 1e+21, "900 K": 1e+21}, "seebeck_coefficient_at_that_power_factor_microvolt_per_K": {"300 K": 184, "600 K": 210, "900 K": 224}, "gap_of_these_bands_eV": 2.48}, "structure": {"cell": {"a": 5.766, "c": 21.778}, "sites": [["Rb", "6c", 0, 0, 0.1979], ["Pb", "3a", 0, 0, 0], ["Cr", "6c", 0, 0, 0.3969], ["O", "6c", 0, 0, 0.3228], ["O", "18h", 0.1566, 0.8434, 0.5786]], "relaxed_in": "r²SCAN", "starting_structure": "a calculated one from the Materials Cloud three-dimensional crystals database, as copied in the data set Massive Atomic Diversity"}, "ground_state": {"method": "r²SCAN", "program": "dft", "energy_above_hull_meV_per_atom": 0, "magnetic_order": "none"}, "notes_on_the_results": {"notes": ["The holes are so heavy that they may hop rather than move in bands, which the calculation assumes.", "The bands have a gap of 2.48 eV, against a gap of 2.66 eV without spin–orbit coupling.", "Within 0.3 eV of their top, the valence bands have maxima at a point near k = (0.31, 0.39, 0.5) (2 valleys). Here k is in the reciprocal axes of the conventional cell. Valleys with a barrier of under 15 meV between them count as one.", "The highest power factor is sought among the dopings of 10¹⁷ to 10²¹ per cm³ that give the coefficient the carriers' own sign, and leave the Fermi level within 0.5 eV of the gap. At 600 and 900 K it is still rising at one of those limits."]}, "run_times": {"this_property": ["r²SCAN+SOC single point with band energies, 2 runs (13 atoms, 50 k-points): 13 s (bands at 28 k-points) and 24 s (bands at 119 k-points) on 16 vCPUs (AMD EPYC).", "BoltzTraP2, band interpolation and Boltzmann transport (13 atoms, 11 bands, 107 irreducible k-points): 5 s on 4 vCPUs (Intel Xeon).", "BoltzTraP2, band interpolation and search for valleys (13 atoms, 11 bands, 107 irreducible k-points): 2 s on 4 vCPUs (Intel Xeon).", "Together these used 10 vCPU-minutes."]}}